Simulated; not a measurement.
{"formula": "Ti6Sb2N", "space_group": "P-3m1", "property": "optical response and colour of a metal", "method": {"name": "r²SCAN", "program": "dft", "known_error": "In our tests on 21 metals, its reflectance near 633 nm missed the measured one by 4 percentage points in the median, but by 19 to 28 in copper, TiN and AuAl₂, and in an earlier test by 38 in VN."}, "notes": ["The spectrum is that of independent particles, without local fields or spin–orbit coupling. The free electrons' damping isn't calculated, but taken as 0.1 eV. The transitions between bands are smeared by 0.1 eV, and their lifetimes, which would smooth peaks and dips, are left out.", "A reflectance is a flat surface's at normal incidence, and the colour is that of its mirror reflection in daylight. They and ε are means over polarisations. The film is free-standing and has that mean ε, and the sunlight is AM1.5G. The sphere is far smaller than the wavelength, and a value for a range is a mean over photon energy.", "These are the figures of the magnetic order that is given, and can change much with that order. The plasma energy and colour can be far off if the moments are false.", "The lowest plasmon is taken as the first energy at which ε₁ rises through zero with an ε₂ under 2, or under 5 if that zero is sharp. The strongest peak of energy loss can lie far higher. Over 8 eV ε₁ often grazes zero, so the plasmon can be many eV wide, and another zero could have counted. Its energy hasn't been tested against measurement."], "caution": "The crystal's structure or ground state is in some doubt; see the notes after the results.", "structure": {"cell": {"a": 5.873, "c": 4.814}, "sites": [["Ti", "6i", 0.1624, 0.8376, 0.2595], ["Sb", "2d", "1/3", "2/3", 0.752], ["N", "1a", 0, 0, 0]], "relaxed_in": "r²SCAN", "starting_structure": "a calculated one from the Alexandria database"}, "values": {"unscreened_plasma_energy_of_free_electrons_eV": 2.47, "least_unscreened_plasma_energy_over_polarisations_eV": 2.41, "polarisation_of_plasmon_and_onset": "none, as they are those of the mean ε", "lowest_plasmon_eV": 18.01, "interband_onset_eV": null, "reflectance_percent": {"450 nm": 46, "550 nm": 50, "633 nm": 55, "650 nm": 56}, "permittivity_at_633_nm": {"ε1": -3.5, "ε2": 19}, "interband_ε2": {"0.5 eV": 78, "0.75 eV": 48, "1 eV": 33, "1.25 eV": 33, "1.5 eV": 27, "2 eV": 18, "3 eV": 11, "5 eV": 11}, "plasmonic_quality_−ε1/ε2_at_633_nm": 0.18, "colour_CIELAB": {"L*": 76, "a*": 3, "b*": 6, "C*": 7}, "sunlight_absorbed_by_an_opaque_piece_percent": 44, "daylight_through_a_10_nm_film_percent": 30, "width_of_hyperbolic_range_eV": 0.0, "absorption_of_a_small_sphere_in_water_um2_per_um3": {"400 to 700 nm": 17, "700 to 1350 nm": 4.9}, "mean_interband_ε2_from_800_to_2500_nm": 40}, "ground_state": {"method": "r²SCAN", "program": "dft", "energy_above_hull_meV_per_atom": 43, "magnetic_order": "ferromagnetic", "kind_of_order_is_decided_in_this_method": false}, "notes_on_the_results": {"notes": ["The free electrons' plasma energy is 2.47 eV (2.4 across c and 2.6 along c). The mean ε₁ first rises through zero at 0.36 eV, but with an ε₂ of 107 that is too damped to count as a plasmon. The lowest zero that is sharp, or has little loss, is the plasmon at 18.01 eV.", "The mean ε₂ of the transitions between bands is already over 1 at 0.3 eV, the lowest energy that is looked at, so no onset is given. A clear window, in which it stays under 1 just above the plasmon, is looked for only where the plasmon lies under 5 eV.", "At 633 nm, by axis, ε is −0.21 + 16i across c and −10 + 25i along c. Depending on the polarisation, it reflects 50% across c and 66% along c, a contrast of 15 points by the unrounded values.", "The absorption of a small sphere of it in water has no strong, clear peak between 0.5 and 5 eV, but rises to 46 μm² per μm³ by 5 eV. The sphere's plasmon needs ε₁ near −3.5 and a small ε₂.", "From 4.97 eV to 6.03 eV, ε₁ is negative for one polarisation and positive for another, and that is the widest of several such stretches. But to count as hyperbolic it has to be larger in size than ε₂ in both, and no such range is 0.05 eV wide. Within that stretch it comes nearest at 5.65 eV, where ε is −2.2 + 9.8i across c and 2.2 + 10i along c.", "The remaining notes are on the crystal's structure and ground state.", "The magnetic order is undecided, since the lowest states are too close to rank with confidence. DFT often gives a metal weak moments that the real one lacks, so this one's may not be real."]}, "run_times": {"this_property": ["r²SCAN single point with independent-particle optics (9 atoms, 750 k-points, 130 bands, k·p interpolation between the k-points, spin-polarised): 62 s on 16 vCPUs (AMD EPYC)."]}}